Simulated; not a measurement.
{"formula": "La2AgAu4Ga3", "space_group": "P-4m2", "property": "Bader charges", "method": {"name": "r²SCAN, with Bader's analysis of the density", "program": "our DFT code", "known_error": "In our tests on over 100 crystals, our DFT code's and VASP's mean charges of an element differed by 0.01 e in the median, and by about 0.3 e at most, in perchlorates, where our DFT code's match a calculation with all the electrons."}, "notes": ["Sites are numbered by element in the order of the structure's list, and are given only where an element's atoms differ by 0.05 e or more.", "A Bader charge is not an oxidation state: in a salt it's usually smaller, and in an alloy it also counts how the atoms share the space.", "Our own script averages the atoms' charges, and gives any maximum of the density on a bond between two like atoms of a non-metal or metalloid to those atoms.", "Electrons between the atoms, as in an electride, count as an atom's unless the density has a maximum there.", "The values leave out spin–orbit coupling."], "structure": {"cell": {"a": 4.498, "c": 10.543}, "sites": [["La", "2g", 0, 0.5, 0.2505], ["Ag", "1a", 0, 0, 0], ["Au", "1c", 0.5, 0.5, 0.5], ["Au", "1d", 0, 0, 0.5], ["Au", "2g", 0, 0.5, 0.8616], ["Ga", "1b", 0.5, 0.5, 0], ["Ga", "2g", 0, 0.5, 0.6251]], "relaxed_in": "r²SCAN", "starting_structure": "a calculated one from the Alexandria database"}, "values": {"mean_charges_e": {"La": 1.68, "Ag": -0.14, "Au": -1.03, "Ga": 0.31}, "charges_of_unlike_sites_e": {"Au1": -0.94, "Au2": -0.96, "Au3": -1.12, "Ga1": 0.2, "Ga2": 0.36}, "mean_basin_volumes_Å3": {"La": 22.8, "Ag": 19.3, "Au": 25.1, "Ga": 16.0}}, "ground_state": {"method": "r²SCAN", "program": "our DFT code", "energy_above_hull_meV_per_atom": 44, "magnetic_order": "none"}, "run_times": {"this_property": ["Our DFT code, r²SCAN single point with Bader charges (10 atoms, 432 k-points): 63 s on 4 vCPUs (AMD EPYC)."]}}